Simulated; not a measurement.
{"formula": "Cu2CdGeSe4", "space_group": "I-42m", "property": "self-trapping of a carrier as a small polaron", "of": {"carrier": "electron"}, "method": {"name": "r²SCAN supercell at one k-point, searched from several distortions in PBEsol, with the carrier's self-interaction avoided by taking its energy from an orbital of the distorted, neutral cell and its forces from a run with a twentieth of it", "program": "VASP 6.6.1, with our DFT code for the permittivities", "known_error": "In 34 cases in oxides and halides, of which only three were free holes, it agreed with measurement on whether a carrier traps itself."}, "notes": ["A starting distortion around a single atom was calculated for Ge and Cu, and for no other element.", "The remaining notes are on the crystal's structure and ground state.", "r²SCAN puts Cu's and Ag's filled d levels too high, so such a compound's gap is typically 0.6 to 1.1 eV too narrow, and can close."], "values": {"trapping_energy_eV": 0.0}, "structure": {"cell": {"a": 5.773, "c": 11.081}, "sites": [["Cu", "4d", 0, 0.5, 0.25], ["Cd", "2a", 0, 0, 0], ["Ge", "2b", 0, 0, 0.5], ["Se", "8i", 0.2307, 0.2307, 0.3648]], "relaxed_in": "r²SCAN", "starting_structure": "a calculated one from the Materials Project"}, "ground_state": {"method": "r²SCAN", "program": "our DFT code", "energy_above_hull_meV_per_atom": 3, "magnetic_order": "none"}, "notes_on_the_results": {"notes": ["The supercell has 48 atoms, and its images lie 10.7 Å apart. In that cell, at one mean-value k-point, away from Γ, VASP relaxed two starting distortions with PBEsol, in which none bound the electron, and then the likeliest of them with r²SCAN. In r²SCAN, at that k-point, the undistorted cell's lowest empty orbital is 58% on Se, 28% on Ge and 10% on Cu, counting only what lies within spheres about the atoms, which would miss much of it if it is s-like.", "No self-trapped electron was found. From the likeliest starting structure it spread too far to count as localised in both functionals, even when the forces that it exerts on the atoms were artificially increased. So the trapping energy is given as 0. A large polaron, wider than the cell, isn't ruled out.", "The remaining notes are on the crystal's structure and ground state.", "An estimate puts this formula's other structure higher. It rests on a stored DFT result in our DFT code's r²SCAN+rVV10, shifted by a fit to the scale of our DFT code's r²SCAN. Only the shift depends on a structure that a learned potential relaxed."]}, "run_times": {"this_property": ["Our DFT code, r²SCAN single point (8 atoms, 75 k-points): 8 s on 4 vCPUs (AMD EPYC).", "Our DFT code, r²SCAN DFPT permittivity and Born charges with their ground state (8 atoms, 75 k-points): 18 min on 4 vCPUs (AMD EPYC).", "Our DFT code, r²SCAN DFPT Γ-point phonons with their ground state (8 atoms, 75 k-points): 13 min on 16 vCPUs (AMD EPYC).", "pydefect, finite-size charge corrections: 3 s on 4 vCPUs (AMD EPYC)."]}}